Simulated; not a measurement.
{"formula": "La3Ni4As4", "space_group": "Immm", "property": "orbital make-up of the electronic states", "method": {"name": "r²SCAN, with Löwdin's projections of the states", "program": "our DFT code", "known_error": "In our tests on 61 crystals, our DFT code and VASP agreed within 0.05 eV on a centre and 1 point on a share nine times in ten, but another choice of orbitals often changes a share by 10 to 60% of itself, and typically moves a centre by 0.1 eV, or by 0.3 for an early metal's d and 0.7 for a metal's p."}, "notes": ["Our DFT code projects the states on free atoms' orbitals, made orthogonal by Löwdin's method, and our own script averages over energy, so counts and shares are approximate.", "A shell's centre is the mean energy of the middle 80% of its filled states, over all its element's atoms, and its marks are the means around their 10% and 90% points. Its count includes its share of the bonds, so a formally empty shell has one too.", "Energies are from the Fermi level, and states are counted down to −12 eV, or −17 for La 5d, As 4s and As 4p. A shell may have gaps between its marks, so its centre is a mean and needn't be a level. Weight in a distant band can pull a mark far out, and the centre too.", "Densities of states are of both spins, and are converged to about 5%, except beside narrow peaks and in dips. Those at the Fermi level are averaged over about 0.1 eV, so beside a steep edge they take in its tail.", "The rest of the states lies in shells that aren't named, such as most elements' outer s, or in no orbital, as between the atoms. Most metals' empty p shells aren't projected on, so their neighbours' counts and shares take in part of that weight.", "The d shell of La is wide enough to take in part of the neighbours' states, so its weight in the filled states and at the Fermi level can be too high.", "The f shell of La is empty in the free atom, so its count is mixed in from other states, and its weight in the filled states and at the Fermi level depends much on the projection."], "structure": {"cell": {"a": 4.143, "b": 4.193, "c": 24.036}, "sites": [["La", "2a", 0, 0, 0], ["La", "4j", 0.5, 0, 0.1533], ["Ni", "4i", 0, 0, 0.2493], ["Ni", "4j", 0.5, 0, 0.4024], ["As", "4i", 0, 0, 0.444], ["As", "4j", 0.5, 0, 0.3024]], "relaxed_in": "r²SCAN", "starting_structure": "a calculated one from the Open Quantum Materials Database"}, "values": {"filled_shells": {"La 5d": {"electrons_per_atom": 2.2, "centre_eV": null, "lower_mark_eV": null, "upper_mark_eV": -0.4}, "La 4f": {"electrons_per_atom": 0.2, "centre_eV": -1.98, "lower_mark_eV": -5.0, "upper_mark_eV": -0.3}, "Ni 3d": {"electrons_per_atom": 8.9, "centre_eV": -1.83, "lower_mark_eV": -3.5, "upper_mark_eV": -0.7}, "As 4s": {"electrons_per_atom": 1.5, "centre_eV": -11.53, "lower_mark_eV": -12.3, "upper_mark_eV": -8.7}, "As 4p": {"electrons_per_atom": 3.7, "centre_eV": -3.82, "lower_mark_eV": -5.6, "upper_mark_eV": -1.2}}, "states_at_the_fermi_level_per_eV_per_atom": 0.44, "mean_states_per_eV_per_atom_in_ranges_from_the_fermi_level": {"−1.5 to 0 eV": 0.96, "−0.3 to 0 eV": 0.68, "0 to 0.3 eV": 0.37, "0 to 1.5 eV": 0.43}, "shares_at_the_fermi_level_percent": {"Ni 3d": 42, "La 5d": 32, "As 4p": 16, "La 4f": 3, "As 4s": 1, "the rest": 7}, "states_at_the_fermi_level_per_eV_per_atom_of_its_element": {"La 5d": 0.51, "La 4f": 0.054, "Ni 3d": 0.51, "As 4s": 0.011, "As 4p": 0.19}}, "ground_state": {"method": "r²SCAN", "program": "our DFT code", "energy_above_hull_meV_per_atom": 47, "magnetic_order": "none"}, "notes_on_the_results": {"notes": ["Part of La 5d lies far down, among the s bands, which pull its lower mark down to −8.8 eV, and can pull its centre too, which comes out at −2.80 eV, so neither is given as a value.", "Within 1.5 eV of the Fermi level the density of states, per eV and atom and averaged over about 0.1 eV, is highest (2.41) at the lower end of that range. Within 1.5 eV of the Fermi level it is lowest (0.35) at +1.45 eV."]}, "run_times": {"this_property": ["Our DFT code, r²SCAN single point with density of states (11 atoms, 9×9×9 k-mesh, 16×16×16 k-mesh for the density of states): 74 s on 16 vCPUs (AMD EPYC)."]}}